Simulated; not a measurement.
{"formula": "Ba8Au3Zn", "space_group": "R-3m", "property": "orbital make-up of the electronic states", "method": {"name": "r²SCAN+rVV10, with Löwdin's projections of the states", "program": "our DFT code", "known_error": "In our tests on 61 crystals, our DFT code and VASP agreed within 0.05 eV on a centre and 1 point on a share nine times in ten, but another choice of orbitals often changes a share by 10 to 60% of itself, and typically moves a centre by 0.1 eV, or by 0.3 for an early metal's d and 0.7 for a metal's p."}, "notes": ["Our DFT code projects the states on free atoms' orbitals, made orthogonal by Löwdin's method, and our own script averages over energy, so counts and shares are approximate.", "The values leave out spin–orbit coupling.", "The remaining notes are on the crystal's structure and ground state.", "r²SCAN+rVV10 can give a metal moments that are too large, or that the real one lacks, and can choose the wrong order."], "caution": "The crystal's structure or ground state is in some doubt; see the notes after the results.", "values": {"filled_shells": null, "shares_at_the_fermi_level_percent": null}, "structure": {"cell": {"a": 9.527, "c": 22.106}, "sites": [["Ba", "6c", 0, 0, 0.2481], ["Ba", "18h", 0.1629, 0.8371, 0.0864], ["Au", "9d", 0.5, 0, 0.5], ["Zn", "3b", 0, 0, 0.5]], "relaxed_in": "r²SCAN+rVV10", "starting_structure": "a calculated one from the Alexandria database"}, "ground_state": {"method": "r²SCAN+rVV10", "program": "our DFT code", "energy_above_hull_meV_per_atom": 55, "magnetic_order": "ferromagnetic", "kind_of_order_is_decided_in_this_method": false}, "notes_on_the_results": {"notes": ["A run for this analysis departs from the ground state's: a moment differs by 0.60 μB. So one of the two isn't converged, or they are in different states. For that reason its figures, which follow, don't count as the crystal's values. Filled states per atom, of the shells that this analysis covers, with their centre, and in brackets their mean energies around the 10% and the 90% mark: Ba 5p, 6.0 electrons at −14.57 eV (−14.74 to −14.45); Au 5d, 9.8 electrons at −4.95 eV (−5.04 to −4.86); Zn 3d, 10.0 electrons at −7.54 eV (−7.57 to −7.50). Energies are from the Fermi level, and states are counted down to −12 eV, or −17 for Ba 5p and Zn 3d. A shell may have gaps between its marks, and a little weight in a distant band can pull either one far out.", "A run for this analysis departs from the ground state's: a moment differs by 0.60 μB. So one of the two isn't converged, or they are in different states. For that reason its figures, which follow, don't count as the crystal's values. States at the Fermi level, per eV and per atom of each element: Ba 5d 0.979, Au 5d 0.019 and Zn 3d 0.003. So the states there are 68% Ba 5d, 1% Au 5d and 32% in other orbitals. The d shell of Ba is wide enough to take in part of its neighbours' states, so its share can be too high. All the states, of both spins, per eV and atom: 0.962 at the Fermi level. Below it they average 0.894 over 0.3 eV and 0.681 over 1.5 eV, and above it 1.128 and 1.501. Within 1.5 eV of the Fermi level, and averaged over about 0.1 eV, that density is highest (2.41) at +0.90 eV, and stays above half of that from +0.23 to +1.18 eV. It is lowest (0.28) at the lower end of that range.", "The remaining notes are on the crystal's structure and ground state.", "The magnetic order is undecided, since no order with opposed spins was tried.", "Spin–orbit coupling takes the ground state's density of states at the Fermi level from 0.96 to 1.20 per eV per atom. So large a change may come from a sharp peak, and is then unreliable."]}, "run_times": {"this_property": ["Our DFT code, r²SCAN+rVV10 single point with density of states, 8 runs (12 atoms, 9×9×9 k-mesh for the density of states, spin-polarised): from 3.5 min (5×5×5 k-mesh) to 7.1 min (7×7×7 k-mesh) on 16 vCPUs (AMD EPYC), summing to 39 min.", "Of these, the runs added for the analysis of the shells (methods run: r²SCAN+rVV10) used 5.4 vCPU-hours.", "Of these, the runs added for the analysis of the Fermi level (methods run: r²SCAN+rVV10) used 5.0 vCPU-hours.", "A calculation may also rest on runs that weren't added for it."]}}